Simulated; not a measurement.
{"formula": "Cs2CuCl4", "space_group": "Pnma", "property": "magnetic ordering temperature, exchange couplings and magnons", "method": {"name": "r²SCAN+U+rVV10 (U = 3 eV on Cu) fit to collinear orders' energies, with a classical Monte Carlo", "program": "The DFT code and UppASD 6.0.2", "known_error": "Our tests had too few crystals with such spins to give its error."}, "notes": ["These values belong to the calculated collinear order, which may well not be the real one, and another order would have others.", "The couplings are from the energies of collinear orders, with the relaxed crystal held. 11 runs were made, in cells of up to 56 atoms. The k-meshes have 8 to 12 points.", "Without a U, this fit gave KCuF₃ five times its measured temperature, so with spins on Cu its temperatures may be far too high.", "The model leaves out anisotropy, which can hold a collinear order against a small gain.", "The Curie–Weiss temperature is much rougher than an ordering temperature, and can have the wrong sign where couplings compete.", "A coupling's neighbours are the number of such pairs that an atom of its first site has, on average.", "With the same couplings, quantum spins S would have mean-field and Curie–Weiss temperatures (S + 1)/S times as large as these classical ones.", "With a U the couplings and magnons may still be too strong. Classical spins order too low, which can hide that in the temperature.", "The remaining notes are on the crystal's structure and ground state.", "A real form can lie above another if it is made at high pressure or temperature. DFT can also misrank two forms, as r²SCAN puts rutile above anatase, and hcp Co above bcc.", "In our tests on five chlorides and bromides, the gap in r²SCAN with a U was up to 1.5 eV too narrow.", "r²SCAN+U+rVV10 can choose the wrong magnetic order, or give one to a crystal that really has none."], "caution": "Some of these results are doubtful; see the notes after them.", "structure": {"cell": {"a": 9.674, "b": 7.489, "c": 12.217}, "sites": [["Cs", "4c", 0.0078, 0.25, 0.17], ["Cs", "4c", 0.1319, 0.25, 0.6055], ["Cu", "4c", 0.2309, 0.25, 0.9189], ["Cl", "4c", 0.0029, 0.25, 0.8789], ["Cl", "4c", 0.3481, 0.25, 0.0776], ["Cl", "8d", 0.2053, 0.0165, 0.3563]], "relaxed_in": "r²SCAN+U+rVV10 (U = 3 eV on Cu)", "starting_structure": "a measured one from the Crystallography Open Database"}, "values": {"curie_temperature_K": null, "mean_field_temperature_K": null, "curie_weiss_temperature_K": -3.3, "model_keeps_the_order": false, "magnon_bandwidth_meV": null, "mean_spins_with_what_they_induce_μB": {"Cu": 1.0}, "chief_couplings": [{"pair": "Cu–Cu", "distance_Å": 6.71, "neighbours": 2, "spins": "half opposed", "J_meV": 0.02}, {"pair": "Cu–Cu", "distance_Å": 7.17, "neighbours": 4, "spins": "half opposed", "J_meV": -0.1}, {"pair": "Cu–Cu", "distance_Å": 7.49, "neighbours": 2, "spins": "parallel", "J_meV": -0.26}]}, "measured": ["The measured magnetic order is antiferromagnetic, in an incommensurate spiral, at low temperature (quoted by Coldea et al., arXiv:cond-mat/0307025, 2003).", "The measured Néel temperature is 0.62 K (quoted by Coldea et al., arXiv:cond-mat/0307025, 2003).", "A real order can be non-collinear, or repeat over a longer distance than any of the few arrangements that are calculated."], "ground_state": {"method": "r²SCAN+U+rVV10", "program": "dft", "energy_above_hull_meV_per_atom": 11, "magnetic_order": "ferrimagnetic", "kind_of_order_is_decided_in_this_method": false}, "notes_on_the_results": {"notes": ["They are fitted to E = −Σ J e·e over pairs of unit vectors, so a positive J favours parallel spins. There are 5 couplings, out to 7.5 Å, which take in those of longer bonds. Of the couplings, 2 are too small to tell from none, and taken as none. The fit misses the energies by 0.02 meV per spin, where those energies span 0.76 meV per spin. So large a misfit could hide weak couplings that matter, so the results are rough. One of the orders lies 0.53 meV per spin below the calculated order.", "All of one atom's couplings add up to: Cu −0.51 meV. In such a sum each counts as positive where it favours this order. In the model, parallel spins lie 0.17 meV per spin above this order, with the structure held.", "Cooled in UppASD, the model ends in a spiral or canted state, 0.53 meV per spin below this order. In that state the Cu–Cu pairs at 7.17 Å that are parallel in this order have a mean cosine of −0.17, and the Cu–Cu pairs at 7.49 Å that are parallel in this order have a mean cosine of −0.94.", "In a classical Monte Carlo (UppASD) the cooled state orders at 0.55 K, against 2.1 K in mean field. Since that state isn't the collinear order that was calculated, neither of its temperatures is given as a value. In one direction its order has next to no stiffness, since its layers or chains are hardly coupled or since couplings cancel, and a lone layer or chain of such spins never quite orders. So the Monte Carlo's figure is only an estimate: the temperature at which the order spreads across the finite sample that was simulated, or across one of its layers. Whether and where the real crystal orders would depend on its anisotropy and on quantum fluctuations, which are left out. In a ferrimagnet the Curie–Weiss temperature describes only the susceptibility far above the transition, and says little about the transition itself.", "The remaining notes are on the crystal's structure and ground state.", "The crystal lies 11 meV per atom above another structure of this formula, one built by analogy in space group Cmce.", "The magnetic order is undecided, since the lowest states are too close to rank with confidence.", "The gap depends on the order: in r²SCAN+U+rVV10 and on the same k-points, another state, with opposed spins and no net moment, has a gap that is 0.13 eV wider."]}, "run_times": {"this_property": ["r²SCAN+U+rVV10 single point, 11 runs (spin-polarised): from 17 s (28 atoms, 12 k-points) to 47 s (56 atoms, 8 k-points) on 16 vCPUs (AMD EPYC), summing to 5.8 min.", "UppASD, classical Heisenberg Monte Carlo temperature scan with the model's ground state (4 spins and 16 couplings per cell, supercells of some thousands of spins): 32 s on 16 vCPUs (AMD EPYC).", "Together these used 1.7 vCPU-hours."]}}